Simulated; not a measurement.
{"formula": "AuTlSb", "space_group": "Pna2_1", "property": "Bader charges", "method": {"name": "r²SCAN+rVV10, with Bader's analysis of the density", "program": "our DFT code", "known_error": "In our tests on over 100 crystals, our DFT code's and VASP's mean charges of an element differed by 0.01 e in the median, and by about 0.3 e at most, in perchlorates, where our DFT code's match a calculation with all the electrons."}, "notes": ["A Bader charge is not an oxidation state: in a salt it's usually smaller, and in an alloy it also counts how the atoms share the space.", "Our own script averages the atoms' charges, and gives any maximum of the density on a bond between two like atoms of a non-metal or metalloid to those atoms.", "Electrons between the atoms, as in an electride, count as an atom's unless the density has a maximum there.", "The values leave out spin–orbit coupling."], "structure": {"cell": {"a": 6.598, "b": 14.489, "c": 6.574}, "sites": [["Au", "4a", 0.0367, 0.1093, 0], ["Au", "4a", 0.0381, 0.3591, 0.4772], ["Tl", "4a", 0.0794, 0.7041, 0.386], ["Tl", "4a", 0.1238, 0.4657, 0.1119], ["Sb", "4a", 0.1045, 0.9281, 0.1192], ["Sb", "4a", 0.1531, 0.1812, 0.3657]], "relaxed_in": "r²SCAN+rVV10", "starting_structure": "a calculated one from the Materials Project"}, "values": {"mean_charges_e": {"Au": -0.61, "Tl": 0.36, "Sb": 0.25}, "mean_basin_volumes_Å3": {"Au": 25.2, "Tl": 26.7, "Sb": 26.7}}, "ground_state": {"method": "r²SCAN+rVV10", "program": "our DFT code", "energy_above_hull_meV_per_atom": 0, "magnetic_order": "none"}, "run_times": {"this_property": ["Our DFT code, r²SCAN+rVV10 single point with Bader charges (24 atoms, 168 k-points): 79 s on 16 vCPUs (AMD EPYC)."]}}